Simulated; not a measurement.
{"formula": "CsK2PaF8", "space_group": "I-4m2", "property": "effective masses", "method": {"name": "r²SCAN without spin–orbit coupling or phonons, as the bare bands' conductivity masses, averaged over each edge's carriers at 300 K", "program": "The DFT code and BoltzTraP2 26.3.1"}, "notes": ["A carrier's mass is the harmonic mean over directions.", "The distance to the next band is the least at one k-point, among the states within 0.1 eV of the edge.", "Values are capped at 50 mₑ. A heavier mass is only rough, and the interpolation's noise can make it far too light.", "In reality an actinide's 5f bands are much changed by spin–orbit coupling and by correlation, which are left out, so the figures for any edge that is made of them are only a rough guide.", "Coordinates of k are in the reciprocal axes of the conventional cell.", "The remaining notes are on the crystal's structure and ground state.", "Few compounds of Pa have been made, so a missing competing phase is likelier than usual.", "Where empty 5f levels set the gap, that in r²SCAN can be far narrower than a hybrid functional's, and we haven't tested it against measurement.", "With spin–orbit coupling a gap in r²SCAN is usually too narrow, so it needn't be nearer the real one than the gap without."], "caution": "Some of these results are doubtful; see the notes after them.", "values": {"electron_mass_mₑ": "over 50", "electron_masses_by_direction_mₑ": {"in the ab plane": "over 50", "along c": "over 50"}, "electron_density_of_states_mass_mₑ": "over 50", "conduction_bottom_at": "Γ", "distance_to_the_next_conduction_band_eV": 0.0, "hole_mass_mₑ": 20, "hole_masses_by_direction_mₑ": {"in the ab plane": 14, "along c": "over 50"}, "hole_density_of_states_mass_mₑ": 24, "effective_density_of_valence_states_at_300_K_per_cm3": 3e+21, "valence_top_at": "near k = (0.44, 0, 0.06)", "distance_to_the_next_valence_band_eV": 0.01}, "structure": {"cell": {"a": 6.012, "c": 12.647}, "sites": [["Cs", "2a", 0, 0, 0], ["K", "2b", 0, 0, 0.5], ["K", "2c", 0, 0.5, 0.25], ["Pa", "2d", 0, 0.5, 0.75], ["F", "16j", 0.2081, 0.2815, 0.6491]], "relaxed_in": "r²SCAN", "starting_structure": "a calculated one from the Alexandria database"}, "ground_state": {"method": "r²SCAN", "program": "dft", "energy_above_hull_meV_per_atom": 27, "magnetic_order": "none"}, "notes_on_the_results": {"notes": ["The conduction band comes within 0.02 eV of its bottom at a point near k = (0.44, 0, 0.06) too.", "Electrons, whose edge lies at Γ: 220 mₑ in the ab plane and 760 along c, with a harmonic mean of 290. Their band comes within 0.02 eV of that edge at a point near k = (0.44, 0, 0.06), where the gap counts as direct. Their density-of-states mass, with all bands and valleys, is 66 mₑ. At the edge's own wavevector, the next band lies 0.02 eV higher. Among the states within 0.1 eV of the edge, that vertical distance falls to zero.", "Holes, whose edge lies at a point near k = (0.44, 0, 0.06): 13.7 mₑ in the ab plane and 220 along c, with a harmonic mean of 20.0. Their density-of-states mass, with all bands and valleys, is 24.4 mₑ. At the edge's own wavevector, the next band lies 0.15 eV lower. Among the states within 0.1 eV of the edge, that vertical distance falls to about 0.01 eV.", "With spin–orbit coupling the conduction bottom is at the zone-boundary point k = (0.5, 0, 0.5), so the electrons' masses may differ from these."], "on_the_method": {"known_error": "We have no test on bands as narrow as its electrons' and holes', whose masses depend strongly on the functional, and whose real carriers often hop as small polarons."}}, "run_times": {"this_property": ["r²SCAN single point with band energies, 2 runs (12 atoms, 36 k-points): 9 s (bands at 1 k-point) and 12 s (bands at 30 k-points) on 4 vCPUs (Intel Xeon).", "r²SCAN single point with band energies, 3 runs (12 atoms, 36 k-points): from 16 s (bands at 97 k-points) to 30 s (bands at 320 k-points) on 16 vCPUs (Intel Xeon), summing to 65 s.", "BoltzTraP2, band interpolation and Boltzmann transport (12 atoms, 13 bands, 99 irreducible k-points): 10 s on 4 vCPUs (AMD EPYC).", "Together these used 19 vCPU-minutes."]}}